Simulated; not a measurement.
{"material": "Be in Ag", "family": "solutes and stacking faults in silver and gold", "design": {"metal": "Ag", "solute": "Be"}, "subject": "A solute's effect on the intrinsic stacking fault of an fcc metal", "method": "The DFT code: r²SCAN with PAW at 420 eV and Gaussian smearing of 0.2 eV, extrapolated to none. Periodic stacks of six close-packed layers of four atoms, with and without an intrinsic fault, have their atoms relaxed in a fixed cell, on a mesh of 15×15×5 k-points, or 17×17×6 in Cu. A solute's volume comes from the stress in a cube of 108 atoms, which the learned potential PET-OMat relaxes first. It has 6×6×6 k-points, or 3×3×3 where a solute off centre leaves too little symmetry, which moved three solutes' volumes by 0.3 to 0.8 Å³. Solutes from Ti to Co, Nb to Ru and Ta to Os are given a starting spin. If PET-OMat finds that a rattle lowers any stack with the solute, all four start from its rattled minima. Those stacks, and the ones with spin in Ag or Au, have 11×11×4 k-points, or 13×13×5 in Cu.", "check_against_measurements": {"summary": "Six pure metals' faults were compared with the medians of electron microscopy's values (among them Cockayne 1971, Stobbs 1971, Jenkins 1972, Carter 1977, Mills 1989 and Balk 2001), and the ratio between two of them was about 30% off. Five solutes' slopes were 1.6 mJ/m² off for each at.%, against 2.7 for predicting no change: Sn in Ag (Ruff 1967), and in Cu, where ours were all steeper, Al (Carter 1977 and others), Mn (Phil. Mag. A 56, 161, 1987), Zn (Howie 1961) and Ge (J. Phys. Soc. Japan 18 Suppl. II, 118, 1963), the last two being single alloys of 8 to 10 at.% that we set against other studies' pure Cu. A sixth, Mg in Al (Kritzinger 1967), whose measured change is within its own error, was missed by 36. Those slopes took the pure metal as the zero. After tests in thicker stacks the third layer replaced it, and the same five are then 0.95 mJ/m² off, which is no fresh test. Differences between solutes were tested only within Cu, while nothing checks a solute in Au or the added volume.", "properties": {"slope of the stacking-fault energy": {"bar": "missed, with an error of 1.6 mJ/m² on five solutes in Cu and Ag, which is just at the bar and beats the 2.7 of predicting no change, though counting an imprecise measurement in Al would make both about 15, and the slope's zero has since been changed", "least_change_taken_as_resolved": "2.4 mJ/m² per at.%"}}}, "limits": "All is at 0 K. The solute takes the place of a metal atom and lies at random, so it doesn't gather at the fault, and whether it would dissolve or precipitate isn't tested. Each solute has six images of itself two bond lengths away in its layer, with their spins parallel. The third layer is the slope's zero, which leaves out whatever the solute does from afar, as by swelling the lattice. For six solutes in Cu, five of them picked since their third layer lay far from the pure metal's value, stacks of twelve layers gave slopes within 1.0 mJ/m² of these with their own farthest layer as the zero, and within 2.6 with the pure metal as the zero. All four slopes that were checked in Cu were 0.4 to 1.2 mJ/m² too negative, so the sign of a slope smaller than that is unsure. A solute with spin starts from one state in each cell, and no lower one is sought. In the DFT code, another start lowered the unrelaxed stack with the solute beside the fault by 0.04 to 0.06 eV for Ti in Ag, by 0.02 for V in Au, and by under 0.01 for six other pairs. There 0.01 eV is 0.4 mJ/m² in the slope, so the sign of Ti's in Ag is unsure.", "values": [{"property": "volume that one dissolved atom adds", "value": -7.069, "unit": "Å³"}, {"property": "stacking-fault energy of the pure metal", "value": 18.212, "unit": "mJ/m²"}, {"property": "slope of the stacking-fault energy", "value": -0.036, "unit": "mJ/m² per at.%"}], "report": "Ag is fcc here, with a = 4.105 Å and a bulk modulus of 102 GPa.\nIn the grain, Be (in place of one Ag, 12 neighbours at 2.83 Å and the next at 4.12) changes the volume by -7.07 Å³, or -41% of one Ag atom's. The learned potential PET-OMat relaxed that cell, and r²SCAN's forces on it were too small to ask for a further step.\nAnother site there (interstitial, 6 neighbours at 2.24 Å and the next at 3.54) is 0.54 eV higher.\nAt 0 K, the intrinsic stacking fault of pure Ag costs 18.2 mJ/m². With Be as a quarter of the first, second or third layer from the fault, it costs 12.3, 18.6 or 15.7. In so thin a stack the solute's images can shift all three alike, so the third is taken as the zero. A random solution has the first two's differences from it on both sides of the fault, so each at.% changes the fault's energy by -0.04 mJ/m².", "cells": [{"cell": "clean grain", "dft_version": "0.2.0", "k_mesh": [6, 6, 6], "energy_eV": -821225.5032094361, "stress_GPa": [[0.0319, -0.0, 0.0], [-0.0, 0.0319, -0.0], [0.0, -0.0, 0.0319]], "total_site_moment_bohr_magnetons": 0.0, "start_made_by": "the ideal lattice", "start_angstrom": {"symbols": ["Ag", "Ag", "Ag", "Ag", "Ag", "Ag", "Ag", "Ag", "Ag", "Ag", "Ag", "Ag", "Ag", "Ag", "Ag", "Ag", "Ag", "Ag", "Ag", "Ag", "Ag", "Ag", "Ag", "Ag", "Ag", "Ag", "Ag", "Ag", "Ag", "Ag", "Ag", "Ag", "Ag", "Ag", "Ag", "Ag", "Ag", "Ag", "Ag", "Ag", "Ag", "Ag", "Ag", "Ag", "Ag", "Ag", "Ag", "Ag", "Ag", "Ag", "Ag", "Ag", "Ag", "Ag", "Ag", "Ag", "Ag", "Ag", "Ag", "Ag", "Ag", "Ag", "Ag", "Ag", "Ag", "Ag", "Ag", "Ag", "Ag", "Ag", "Ag", "Ag", "Ag", "Ag", "Ag", "Ag", "Ag", "Ag", "Ag", "Ag", "Ag", "Ag", "Ag", "Ag", "Ag", "Ag", "Ag", "Ag", "Ag", "Ag", "Ag", "Ag", "Ag", "Ag", "Ag", "Ag", "Ag", "Ag", "Ag", "Ag", "Ag", "Ag", "Ag", "Ag", "Ag", "Ag", "Ag", "Ag"], "cell": [[12.3144, 0.0, 0.0], [0.0, 12.3144, 0.0], [0.0, 0.0, 12.3144]], "positions": [[0.0, 0.0, 0.0], [0.0, 2.0524, 2.0524], [2.0524, 0.0, 2.0524], [2.0524, 2.0524, 0.0], [0.0, 0.0, 4.1048], [0.0, 2.0524, 6.1572], [2.0524, 0.0, 6.1572], [2.0524, 2.0524, 4.1048], [0.0, 0.0, 8.2096], [0.0, 2.0524, 10.262], [2.0524, 0.0, 10.262], [2.0524, 2.0524, 8.2096], [0.0, 4.1048, 0.0], [0.0, 6.1572, 2.0524], [2.0524, 4.1048, 2.0524], [2.0524, 6.1572, 0.0], [0.0, 4.1048, 4.1048], [0.0, 6.1572, 6.1572], [2.0524, 4.1048, 6.1572], [2.0524, 6.1572, 4.1048], [0.0, 4.1048, 8.2096], [0.0, 6.1572, 10.262], [2.0524, 4.1048, 10.262], [2.0524, 6.1572, 8.2096], [0.0, 8.2096, 0.0], [0.0, 10.262, 2.0524], [2.0524, 8.2096, 2.0524], [2.0524, 10.262, 0.0], [0.0, 8.2096, 4.1048], [0.0, 10.262, 6.1572], [2.0524, 8.2096, 6.1572], [2.0524, 10.262, 4.1048], [0.0, 8.2096, 8.2096], [0.0, 10.262, 10.262], [2.0524, 8.2096, 10.262], [2.0524, 10.262, 8.2096], [4.1048, 0.0, 0.0], [4.1048, 2.0524, 2.0524], [6.1572, 0.0, 2.0524], [6.1572, 2.0524, 0.0], [4.1048, 0.0, 4.1048], [4.1048, 2.0524, 6.1572], [6.1572, 0.0, 6.1572], [6.1572, 2.0524, 4.1048], [4.1048, 0.0, 8.2096], [4.1048, 2.0524, 10.262], [6.1572, 0.0, 10.262], [6.1572, 2.0524, 8.2096], [4.1048, 4.1048, 0.0], [4.1048, 6.1572, 2.0524], [6.1572, 4.1048, 2.0524], [6.1572, 6.1572, 0.0], [4.1048, 4.1048, 4.1048], [4.1048, 6.1572, 6.1572], [6.1572, 4.1048, 6.1572], [6.1572, 6.1572, 4.1048], [4.1048, 4.1048, 8.2096], [4.1048, 6.1572, 10.262], [6.1572, 4.1048, 10.262], [6.1572, 6.1572, 8.2096], [4.1048, 8.2096, 0.0], [4.1048, 10.262, 2.0524], [6.1572, 8.2096, 2.0524], [6.1572, 10.262, 0.0], [4.1048, 8.2096, 4.1048], [4.1048, 10.262, 6.1572], [6.1572, 8.2096, 6.1572], [6.1572, 10.262, 4.1048], [4.1048, 8.2096, 8.2096], [4.1048, 10.262, 10.262], [6.1572, 8.2096, 10.262], [6.1572, 10.262, 8.2096], [8.2096, 0.0, 0.0], [8.2096, 2.0524, 2.0524], [10.262, 0.0, 2.0524], [10.262, 2.0524, 0.0], [8.2096, 0.0, 4.1048], [8.2096, 2.0524, 6.1572], [10.262, 0.0, 6.1572], [10.262, 2.0524, 4.1048], [8.2096, 0.0, 8.2096], [8.2096, 2.0524, 10.262], [10.262, 0.0, 10.262], [10.262, 2.0524, 8.2096], [8.2096, 4.1048, 0.0], [8.2096, 6.1572, 2.0524], [10.262, 4.1048, 2.0524], [10.262, 6.1572, 0.0], [8.2096, 4.1048, 4.1048], [8.2096, 6.1572, 6.1572], [10.262, 4.1048, 6.1572], [10.262, 6.1572, 4.1048], [8.2096, 4.1048, 8.2096], [8.2096, 6.1572, 10.262], [10.262, 4.1048, 10.262], [10.262, 6.1572, 8.2096], [8.2096, 8.2096, 0.0], [8.2096, 10.262, 2.0524], [10.262, 8.2096, 2.0524], [10.262, 10.262, 0.0], [8.2096, 8.2096, 4.1048], [8.2096, 10.262, 6.1572], [10.262, 8.2096, 6.1572], [10.262, 10.262, 4.1048], [8.2096, 8.2096, 8.2096], [8.2096, 10.262, 10.262], [10.262, 8.2096, 10.262], [10.262, 10.262, 8.2096]]}, "relaxed_by_dft_angstrom": {"symbols": ["Ag", "Ag", "Ag", "Ag", "Ag", "Ag", "Ag", "Ag", "Ag", "Ag", "Ag", "Ag", "Ag", "Ag", "Ag", "Ag", "Ag", "Ag", "Ag", "Ag", "Ag", "Ag", "Ag", "Ag", "Ag", "Ag", "Ag", "Ag", "Ag", "Ag", "Ag", "Ag", "Ag", "Ag", "Ag", "Ag", "Ag", "Ag", "Ag", "Ag", "Ag", "Ag", "Ag", "Ag", "Ag", "Ag", "Ag", "Ag", "Ag", "Ag", "Ag", "Ag", "Ag", "Ag", "Ag", "Ag", "Ag", "Ag", "Ag", "Ag", "Ag", "Ag", "Ag", "Ag", "Ag", "Ag", "Ag", "Ag", "Ag", "Ag", "Ag", "Ag", "Ag", "Ag", "Ag", "Ag", "Ag", "Ag", "Ag", "Ag", "Ag", "Ag", "Ag", "Ag", "Ag", "Ag", "Ag", "Ag", "Ag", "Ag", "Ag", "Ag", "Ag", "Ag", "Ag", "Ag", "Ag", "Ag", "Ag", "Ag", "Ag", "Ag", "Ag", "Ag", "Ag", "Ag", "Ag", "Ag"], "cell": [[12.3144, 0.0, 0.0], [0.0, 12.3144, 0.0], [0.0, 0.0, 12.3144]], "positions": [[0.0, 0.0, 0.0], [0.0, 2.0524, 2.0524], [2.0524, 0.0, 2.0524], [2.0524, 2.0524, 0.0], [0.0, 0.0, 4.1048], [0.0, 2.0524, 6.1572], [2.0524, 0.0, 6.1572], [2.0524, 2.0524, 4.1048], [0.0, 0.0, 8.2096], [0.0, 2.0524, 10.262], [2.0524, 0.0, 10.262], [2.0524, 2.0524, 8.2096], [0.0, 4.1048, 0.0], [0.0, 6.1572, 2.0524], [2.0524, 4.1048, 2.0524], [2.0524, 6.1572, 0.0], [0.0, 4.1048, 4.1048], [0.0, 6.1572, 6.1572], [2.0524, 4.1048, 6.1572], [2.0524, 6.1572, 4.1048], [0.0, 4.1048, 8.2096], [0.0, 6.1572, 10.262], [2.0524, 4.1048, 10.262], [2.0524, 6.1572, 8.2096], [0.0, 8.2096, 0.0], [0.0, 10.262, 2.0524], [2.0524, 8.2096, 2.0524], [2.0524, 10.262, 0.0], [0.0, 8.2096, 4.1048], [0.0, 10.262, 6.1572], [2.0524, 8.2096, 6.1572], [2.0524, 10.262, 4.1048], [0.0, 8.2096, 8.2096], [0.0, 10.262, 10.262], [2.0524, 8.2096, 10.262], [2.0524, 10.262, 8.2096], [4.1048, 0.0, 0.0], [4.1048, 2.0524, 2.0524], [6.1572, 0.0, 2.0524], [6.1572, 2.0524, 0.0], [4.1048, 0.0, 4.1048], [4.1048, 2.0524, 6.1572], [6.1572, 0.0, 6.1572], [6.1572, 2.0524, 4.1048], [4.1048, 0.0, 8.2096], [4.1048, 2.0524, 10.262], [6.1572, 0.0, 10.262], [6.1572, 2.0524, 8.2096], [4.1048, 4.1048, 0.0], [4.1048, 6.1572, 2.0524], [6.1572, 4.1048, 2.0524], [6.1572, 6.1572, 0.0], [4.1048, 4.1048, 4.1048], [4.1048, 6.1572, 6.1572], [6.1572, 4.1048, 6.1572], [6.1572, 6.1572, 4.1048], [4.1048, 4.1048, 8.2096], [4.1048, 6.1572, 10.262], [6.1572, 4.1048, 10.262], [6.1572, 6.1572, 8.2096], [4.1048, 8.2096, 0.0], [4.1048, 10.262, 2.0524], [6.1572, 8.2096, 2.0524], [6.1572, 10.262, 0.0], [4.1048, 8.2096, 4.1048], [4.1048, 10.262, 6.1572], [6.1572, 8.2096, 6.1572], [6.1572, 10.262, 4.1048], [4.1048, 8.2096, 8.2096], [4.1048, 10.262, 10.262], [6.1572, 8.2096, 10.262], [6.1572, 10.262, 8.2096], [8.2096, 0.0, 0.0], [8.2096, 2.0524, 2.0524], [10.262, 0.0, 2.0524], [10.262, 2.0524, 0.0], [8.2096, 0.0, 4.1048], [8.2096, 2.0524, 6.1572], [10.262, 0.0, 6.1572], [10.262, 2.0524, 4.1048], [8.2096, 0.0, 8.2096], [8.2096, 2.0524, 10.262], [10.262, 0.0, 10.262], [10.262, 2.0524, 8.2096], [8.2096, 4.1048, 0.0], [8.2096, 6.1572, 2.0524], [10.262, 4.1048, 2.0524], [10.262, 6.1572, 0.0], [8.2096, 4.1048, 4.1048], [8.2096, 6.1572, 6.1572], [10.262, 4.1048, 6.1572], [10.262, 6.1572, 4.1048], [8.2096, 4.1048, 8.2096], [8.2096, 6.1572, 10.262], [10.262, 4.1048, 10.262], [10.262, 6.1572, 8.2096], [8.2096, 8.2096, 0.0], [8.2096, 10.262, 2.0524], [10.262, 8.2096, 2.0524], [10.262, 10.262, 0.0], [8.2096, 8.2096, 4.1048], [8.2096, 10.262, 6.1572], [10.262, 8.2096, 6.1572], [10.262, 10.262, 4.1048], [8.2096, 8.2096, 8.2096], [8.2096, 10.262, 10.262], [10.262, 8.2096, 10.262], [10.262, 10.262, 8.2096]]}}, {"cell": "grain with one Be", "site": "in place of one Ag, 12 neighbours at 2.83 Å and the next at 4.12", "energy_from_the_grain_eV": 0.0, "k_mesh": [6, 6, 6], "energy_eV": -813713.8475388006, "stress_GPa": [[0.4188, 0.0, -0.0], [0.0, 0.4188, -0.0], [-0.0, -0.0, 0.4188]], "total_site_moment_bohr_magnetons": 0.0, "start_made_by": "relaxation in the learned potential PET-OMat", "start_angstrom": {"symbols": ["Be", "Ag", "Ag", "Ag", "Ag", "Ag", "Ag", "Ag", "Ag", "Ag", "Ag", "Ag", "Ag", "Ag", "Ag", "Ag", "Ag", "Ag", "Ag", "Ag", "Ag", "Ag", "Ag", "Ag", "Ag", "Ag", "Ag", "Ag", "Ag", "Ag", "Ag", "Ag", "Ag", "Ag", "Ag", "Ag", "Ag", "Ag", "Ag", "Ag", "Ag", "Ag", "Ag", "Ag", "Ag", "Ag", "Ag", "Ag", "Ag", "Ag", "Ag", "Ag", "Ag", "Ag", "Ag", "Ag", "Ag", "Ag", "Ag", "Ag", "Ag", "Ag", "Ag", "Ag", "Ag", "Ag", "Ag", "Ag", "Ag", "Ag", "Ag", "Ag", "Ag", "Ag", "Ag", "Ag", "Ag", "Ag", "Ag", "Ag", "Ag", "Ag", "Ag", "Ag", "Ag", "Ag", "Ag", "Ag", "Ag", "Ag", "Ag", "Ag", "Ag", "Ag", "Ag", "Ag", "Ag", "Ag", "Ag", "Ag", "Ag", "Ag", "Ag", "Ag", "Ag", "Ag", "Ag", "Ag"], "cell": [[12.3144, 0.0, 0.0], [0.0, 12.3144, 0.0], [0.0, 0.0, 12.3144]], "positions": [[0.001142, 0.002503, 0.005775], [0.001142, 2.003844, 2.007116], [2.002482, 0.002503, 2.007116], [2.002482, 2.003844, 0.005775], [0.001142, 0.002503, 4.121345], [0.001142, 2.056838, 6.162975], [2.055476, 0.002503, 6.162975], [2.046648, 2.04801, 4.098537], [0.001142, 0.002503, 8.204605], [0.001142, 2.003844, 10.318835], [2.002482, 0.002503, 10.318835], [2.046648, 2.04801, 8.227413], [0.001142, 4.118073, 0.005775], [0.001142, 6.159703, 2.06011], [2.046648, 4.095265, 2.051282], [2.055476, 6.159703, 0.005775], [0.001142, 4.094173, 4.097445], [0.001142, 6.159703, 6.162975], [2.04998, 4.103899, 6.162975], [2.04998, 6.159703, 4.107171], [0.001142, 4.094173, 8.228505], [0.001142, 6.159703, 10.26584], [2.046648, 4.095265, 10.274668], [2.04998, 6.159703, 8.218779], [0.001142, 8.201334, 0.005775], [0.001142, 10.315563, 2.007116], [2.046648, 8.224141, 2.051282], [2.002482, 10.315563, 0.005775], [0.001142, 8.225233, 4.097445], [0.001142, 10.262568, 6.162975], [2.04998, 8.215507, 6.162975], [2.046648, 10.271396, 4.098537], [0.001142, 8.225233, 8.228505], [0.001142, 10.315563, 10.318835], [2.046648, 8.224141, 10.274668], [2.046648, 10.271396, 8.227413], [4.116711, 0.002503, 0.005775], [4.093904, 2.04801, 2.051282], [6.158342, 0.002503, 2.06011], [6.158342, 2.056838, 0.005775], [4.092811, 0.002503, 4.097445], [4.102538, 2.051342, 6.162975], [6.158342, 0.002503, 6.162975], [6.158342, 2.051342, 4.107171], [4.092811, 0.002503, 8.228505], [4.093904, 2.04801, 10.274668], [6.158342, 0.002503, 10.26584], [6.158342, 2.051342, 8.218779], [4.092811, 4.094173, 0.005775], [4.102538, 6.159703, 2.054613], [6.158342, 4.103899, 2.054613], [6.158342, 6.159703, 0.005775], [4.102625, 4.103987, 4.107259], [4.103278, 6.159703, 6.162975], [6.158342, 4.10464, 6.162975], [6.158342, 6.159703, 4.107912], [4.102625, 4.103987, 8.218691], [4.102538, 6.159703, 10.271337], [6.158342, 4.103899, 10.271337], [6.158342, 6.159703, 8.218038], [4.092811, 8.225233, 0.005775], [4.093904, 10.271396, 2.051282], [6.158342, 8.215507, 2.054613], [6.158342, 10.262568, 0.005775], [4.102625, 8.215419, 4.107259], [4.102538, 10.268065, 6.162975], [6.158342, 8.214766, 6.162975], [6.158342, 10.268065, 4.107171], [4.102625, 8.215419, 8.218691], [4.093904, 10.271396, 10.274668], [6.158342, 8.215507, 10.271337], [6.158342, 10.268065, 8.218779], [8.199972, 0.002503, 0.005775], [8.222779, 2.04801, 2.051282], [10.314201, 0.002503, 2.007116], [10.314201, 2.003844, 0.005775], [8.223872, 0.002503, 4.097445], [8.214145, 2.051342, 6.162975], [10.261207, 0.002503, 6.162975], [10.270035, 2.04801, 4.098537], [8.223872, 0.002503, 8.228505], [8.222779, 2.04801, 10.274668], [10.314201, 0.002503, 10.318835], [10.270035, 2.04801, 8.227413], [8.223872, 4.094173, 0.005775], [8.214145, 6.159703, 2.054613], [10.270035, 4.095265, 2.051282], [10.261207, 6.159703, 0.005775], [8.214058, 4.103987, 4.107259], [8.213405, 6.159703, 6.162975], [10.266703, 4.103899, 6.162975], [10.266703, 6.159703, 4.107171], [8.214058, 4.103987, 8.218691], [8.214145, 6.159703, 10.271337], [10.270035, 4.095265, 10.274668], [10.266703, 6.159703, 8.218779], [8.223872, 8.225233, 0.005775], [8.222779, 10.271396, 2.051282], [10.270035, 8.224141, 2.051282], [10.314201, 10.315563, 0.005775], [8.214058, 8.215419, 4.107259], [8.214145, 10.268065, 6.162975], [10.266703, 8.215507, 6.162975], [10.270035, 10.271396, 4.098537], [8.214058, 8.215419, 8.218691], [8.222779, 10.271396, 10.274668], [10.270035, 8.224141, 10.274668], [10.270035, 10.271396, 8.227413]]}, "relaxed_by_dft_angstrom": {"symbols": ["Be", "Ag", "Ag", "Ag", "Ag", "Ag", "Ag", "Ag", "Ag", "Ag", "Ag", "Ag", "Ag", "Ag", "Ag", "Ag", "Ag", "Ag", "Ag", "Ag", "Ag", "Ag", "Ag", "Ag", "Ag", "Ag", "Ag", "Ag", "Ag", "Ag", "Ag", "Ag", "Ag", "Ag", "Ag", "Ag", "Ag", "Ag", "Ag", "Ag", "Ag", "Ag", "Ag", "Ag", "Ag", "Ag", "Ag", "Ag", "Ag", "Ag", "Ag", "Ag", "Ag", "Ag", "Ag", "Ag", "Ag", "Ag", "Ag", "Ag", "Ag", "Ag", "Ag", "Ag", "Ag", "Ag", "Ag", "Ag", "Ag", "Ag", "Ag", "Ag", "Ag", "Ag", "Ag", "Ag", "Ag", "Ag", "Ag", "Ag", "Ag", "Ag", "Ag", "Ag", "Ag", "Ag", "Ag", "Ag", "Ag", "Ag", "Ag", "Ag", "Ag", "Ag", "Ag", "Ag", "Ag", "Ag", "Ag", "Ag", "Ag", "Ag", "Ag", "Ag", "Ag", "Ag", "Ag", "Ag"], "cell": [[12.3144, 0.0, 0.0], [0.0, 12.3144, 0.0], [0.0, 0.0, 12.3144]], "positions": [[0.001142, 0.002503, 0.005775], [0.001142, 2.003844, 2.007116], [2.002482, 0.002503, 2.007116], [2.002482, 2.003844, 0.005775], [0.001142, 0.002503, 4.121345], [0.001142, 2.056838, 6.162975], [2.055476, 0.002503, 6.162975], [2.046648, 2.04801, 4.098537], [0.001142, 0.002503, 8.204605], [0.001142, 2.003844, 10.318835], [2.002482, 0.002503, 10.318835], [2.046648, 2.04801, 8.227413], [0.001142, 4.118073, 0.005775], [0.001142, 6.159703, 2.06011], [2.046648, 4.095265, 2.051282], [2.055476, 6.159703, 0.005775], [0.001142, 4.094173, 4.097445], [0.001142, 6.159703, 6.162975], [2.04998, 4.103899, 6.162975], [2.04998, 6.159703, 4.107171], [0.001142, 4.094173, 8.228505], [0.001142, 6.159703, 10.26584], [2.046648, 4.095265, 10.274668], [2.04998, 6.159703, 8.218779], [0.001142, 8.201333, 0.005775], [0.001142, 10.315563, 2.007116], [2.046648, 8.224141, 2.051282], [2.002482, 10.315563, 0.005775], [0.001142, 8.225233, 4.097445], [0.001142, 10.262568, 6.162975], [2.04998, 8.215507, 6.162975], [2.046648, 10.271396, 4.098537], [0.001142, 8.225233, 8.228505], [0.001142, 10.315563, 10.318835], [2.046648, 8.224141, 10.274668], [2.046648, 10.271396, 8.227413], [4.116711, 0.002503, 0.005775], [4.093904, 2.04801, 2.051282], [6.158342, 0.002503, 2.06011], [6.158342, 2.056838, 0.005775], [4.092812, 0.002503, 4.097445], [4.102538, 2.051341, 6.162975], [6.158342, 0.002503, 6.162975], [6.158342, 2.051341, 4.107171], [4.092812, 0.002503, 8.228505], [4.093904, 2.04801, 10.274668], [6.158342, 0.002503, 10.26584], [6.158342, 2.051341, 8.218779], [4.092812, 4.094173, 0.005775], [4.102538, 6.159703, 2.054613], [6.158342, 4.103899, 2.054613], [6.158342, 6.159703, 0.005775], [4.102626, 4.103987, 4.107259], [4.103278, 6.159703, 6.162975], [6.158342, 4.10464, 6.162975], [6.158342, 6.159703, 4.107912], [4.102626, 4.103987, 8.218691], [4.102538, 6.159703, 10.271337], [6.158342, 4.103899, 10.271337], [6.158342, 6.159703, 8.218038], [4.092812, 8.225233, 0.005775], [4.093904, 10.271396, 2.051282], [6.158342, 8.215507, 2.054613], [6.158342, 10.262568, 0.005775], [4.102626, 8.215419, 4.107259], [4.102538, 10.268065, 6.162975], [6.158342, 8.214766, 6.162975], [6.158342, 10.268065, 4.107171], [4.102626, 8.215419, 8.218691], [4.093904, 10.271396, 10.274668], [6.158342, 8.215507, 10.271337], [6.158342, 10.268065, 8.218779], [8.199972, 0.002503, 0.005775], [8.22278, 2.04801, 2.051282], [10.314201, 0.002503, 2.007116], [10.314201, 2.003844, 0.005775], [8.223872, 0.002503, 4.097445], [8.214146, 2.051341, 6.162975], [10.261207, 0.002503, 6.162975], [10.270035, 2.04801, 4.098537], [8.223872, 0.002503, 8.228505], [8.22278, 2.04801, 10.274668], [10.314201, 0.002503, 10.318835], [10.270035, 2.04801, 8.227413], [8.223872, 4.094173, 0.005775], [8.214146, 6.159703, 2.054613], [10.270035, 4.095265, 2.051282], [10.261207, 6.159703, 0.005775], [8.214058, 4.103987, 4.107259], [8.213405, 6.159703, 6.162975], [10.266703, 4.103899, 6.162975], [10.266703, 6.159703, 4.107171], [8.214058, 4.103987, 8.218691], [8.214146, 6.159703, 10.271337], [10.270035, 4.095265, 10.274668], [10.266703, 6.159703, 8.218779], [8.223872, 8.225233, 0.005775], [8.22278, 10.271396, 2.051282], [10.270035, 8.224141, 2.051282], [10.314201, 10.315563, 0.005775], [8.214058, 8.215419, 4.107259], [8.214146, 10.268065, 6.162975], [10.266703, 8.215507, 6.162975], [10.270035, 10.271396, 4.098537], [8.214058, 8.215419, 8.218691], [8.22278, 10.271396, 10.274668], [10.270035, 8.224141, 10.274668], [10.270035, 10.271396, 8.227413]]}}, {"cell": "grain with one Be", "site": "interstitial, 6 neighbours at 2.24 Å and the next at 3.54", "energy_from_the_grain_eV": 0.539, "k_mesh": [6, 6, 6], "energy_eV": -821317.2264566278, "stress_GPa": [[-0.6977, 0.0, -0.0], [0.0, -0.6977, 0.0], [-0.0, 0.0, -0.6977]], "total_site_moment_bohr_magnetons": 0.0, "start_made_by": "relaxation in the learned potential PET-OMat", "start_angstrom": {"symbols": ["Ag", "Ag", "Ag", "Ag", "Ag", "Ag", "Ag", "Ag", "Ag", "Ag", "Ag", "Ag", "Ag", "Ag", "Ag", "Ag", "Ag", "Ag", "Ag", "Ag", "Ag", "Ag", "Ag", "Ag", "Ag", "Ag", "Ag", "Ag", "Ag", "Ag", "Ag", "Ag", "Ag", "Ag", "Ag", "Ag", "Ag", "Ag", "Ag", "Ag", "Ag", "Ag", "Ag", "Ag", "Ag", "Ag", "Ag", "Ag", "Ag", "Ag", "Ag", "Ag", "Ag", "Ag", "Ag", "Ag", "Ag", "Ag", "Ag", "Ag", "Ag", "Ag", "Ag", "Ag", "Ag", "Ag", "Ag", "Ag", "Ag", "Ag", "Ag", "Ag", "Ag", "Ag", "Ag", "Ag", "Ag", "Ag", "Ag", "Ag", "Ag", "Ag", "Ag", "Ag", "Ag", "Ag", "Ag", "Ag", "Ag", "Ag", "Ag", "Ag", "Ag", "Ag", "Ag", "Ag", "Ag", "Ag", "Ag", "Ag", "Ag", "Ag", "Ag", "Ag", "Ag", "Ag", "Ag", "Ag", "Be"], "cell": [[12.3144, 0.0, 0.0], [0.0, 12.3144, 0.0], [0.0, 0.0, 12.3144]], "positions": [[-0.182722, 0.002831, 0.005463], [0.011205, 2.045385, 2.048017], [2.053759, 0.002831, 2.241944], [2.053759, 2.239312, 0.005463], [-0.028669, 0.002831, 4.148585], [-0.010792, 2.067382, 6.162663], [2.053759, 0.002831, 6.162663], [2.053759, 2.085258, 4.148585], [-0.028669, 0.002831, 8.176741], [0.011205, 2.045385, 10.277309], [2.053759, 0.002831, 10.083382], [2.053759, 2.085258, 8.176741], [-0.028669, 4.145953, 0.005463], [-0.010792, 6.160031, 2.070014], [2.053759, 4.145953, 2.08789], [2.053759, 6.160031, 0.005463], [-0.005657, 4.108075, 4.110707], [-0.007974, 6.160031, 6.162663], [2.053759, 4.12481, 6.162663], [2.053759, 6.160031, 4.127442], [-0.005657, 4.108075, 8.214618], [-0.010792, 6.160031, 10.255312], [2.053759, 4.145953, 10.237435], [2.053759, 6.160031, 8.197884], [-0.028669, 8.174109, 0.005463], [0.011205, 10.274677, 2.048017], [2.053759, 8.174109, 2.08789], [2.053759, 10.08075, 0.005463], [-0.005657, 8.211986, 4.110707], [-0.010792, 10.25268, 6.162663], [2.053759, 8.195252, 6.162663], [2.053759, 10.234803, 4.148585], [-0.005657, 8.211986, 8.214618], [0.011205, 10.274677, 10.277309], [2.053759, 8.174109, 10.237435], [2.053759, 10.234803, 8.176741], [4.29024, 0.002831, 0.005463], [4.096313, 2.045385, 2.048017], [6.196881, 0.002831, 2.08789], [6.196881, 2.085258, 0.005463], [4.136186, 0.002831, 4.148585], [4.11831, 2.067382, 6.162663], [6.175738, 0.002831, 6.162663], [6.159003, 2.062247, 4.110707], [4.136186, 0.002831, 8.176741], [4.096313, 2.045385, 10.277309], [6.196881, 0.002831, 10.237435], [6.159003, 2.062247, 8.214618], [4.136186, 4.145953, 0.005463], [4.11831, 6.160031, 2.070014], [6.159003, 4.108075, 2.064879], [6.175738, 6.160031, 0.005463], [4.113175, 4.108075, 4.110707], [4.115491, 6.160031, 6.162663], [6.162379, 4.111451, 6.162663], [6.162379, 6.160031, 4.114083], [4.113175, 4.108075, 8.214618], [4.11831, 6.160031, 10.255312], [6.159003, 4.108075, 10.260447], [6.162379, 6.160031, 8.211242], [4.136186, 8.174109, 0.005463], [4.096313, 10.274677, 2.048017], [6.159003, 8.211986, 2.064879], [6.196881, 10.234803, 0.005463], [4.113175, 8.211986, 4.110707], [4.11831, 10.25268, 6.162663], [6.162379, 8.20861, 6.162663], [6.159003, 10.257815, 4.110707], [4.113175, 8.211986, 8.214618], [4.096313, 10.274677, 10.277309], [6.159003, 8.211986, 10.260447], [6.159003, 10.257815, 8.214618], [8.210959, 0.002831, 0.005463], [8.210959, 2.067382, 2.070014], [10.225037, 0.002831, 2.08789], [10.225037, 2.085258, 0.005463], [8.210959, 0.002831, 4.127442], [8.210959, 2.064563, 6.162663], [10.24618, 0.002831, 6.162663], [10.262914, 2.062247, 4.110707], [8.210959, 0.002831, 8.197884], [8.210959, 2.067382, 10.255312], [10.225037, 0.002831, 10.237435], [10.262914, 2.062247, 8.214618], [8.210959, 4.12481, 0.005463], [8.210959, 6.160031, 2.067195], [10.262914, 4.108075, 2.064879], [10.24618, 6.160031, 0.005463], [8.210959, 4.111451, 4.114083], [8.210959, 6.160031, 6.162663], [10.259538, 4.111451, 6.162663], [10.259538, 6.160031, 4.114083], [8.210959, 4.111451, 8.211242], [8.210959, 6.160031, 10.25813], [10.262914, 4.108075, 10.260447], [10.259538, 6.160031, 8.211242], [8.210959, 8.195252, 0.005463], [8.210959, 10.25268, 2.070014], [10.262914, 8.211986, 2.064879], [10.225037, 10.234803, 0.005463], [8.210959, 8.20861, 4.114083], [8.210959, 10.255498, 6.162663], [10.259538, 8.20861, 6.162663], [10.262914, 10.257815, 4.110707], [8.210959, 8.20861, 8.211242], [8.210959, 10.25268, 10.255312], [10.262914, 8.211986, 10.260447], [10.262914, 10.257815, 8.214618], [2.053759, 0.002831, 0.005463]]}, "relaxed_by_dft_angstrom": {"symbols": ["Ag", "Ag", "Ag", "Ag", "Ag", "Ag", "Ag", "Ag", "Ag", "Ag", "Ag", "Ag", "Ag", "Ag", "Ag", "Ag", "Ag", "Ag", "Ag", "Ag", "Ag", "Ag", "Ag", "Ag", "Ag", "Ag", "Ag", "Ag", "Ag", "Ag", "Ag", "Ag", "Ag", "Ag", "Ag", "Ag", "Ag", "Ag", "Ag", "Ag", "Ag", "Ag", "Ag", "Ag", "Ag", "Ag", "Ag", "Ag", "Ag", "Ag", "Ag", "Ag", "Ag", "Ag", "Ag", "Ag", "Ag", "Ag", "Ag", "Ag", "Ag", "Ag", "Ag", "Ag", "Ag", "Ag", "Ag", "Ag", "Ag", "Ag", "Ag", "Ag", "Ag", "Ag", "Ag", "Ag", "Ag", "Ag", "Ag", "Ag", "Ag", "Ag", "Ag", "Ag", "Ag", "Ag", "Ag", "Ag", "Ag", "Ag", "Ag", "Ag", "Ag", "Ag", "Ag", "Ag", "Ag", "Ag", "Ag", "Ag", "Ag", "Ag", "Ag", "Ag", "Ag", "Ag", "Ag", "Ag", "Be"], "cell": [[12.3144, 0.0, 0.0], [0.0, 12.3144, 0.0], [0.0, 0.0, 12.3144]], "positions": [[-0.182722, 0.002831, 0.005463], [0.011205, 2.045385, 2.048017], [2.053759, 0.002831, 2.241944], [2.053759, 2.239312, 0.005463], [-0.028669, 0.002831, 4.148585], [-0.010792, 2.067382, 6.162663], [2.053759, 0.002831, 6.162663], [2.053759, 2.085258, 4.148585], [-0.028669, 0.002831, 8.176741], [0.011205, 2.045385, 10.277309], [2.053759, 0.002831, 10.083382], [2.053759, 2.085258, 8.176741], [-0.028669, 4.145953, 0.005463], [-0.010792, 6.160031, 2.070014], [2.053759, 4.145953, 2.08789], [2.053759, 6.160031, 0.005463], [-0.005657, 4.108075, 4.110707], [-0.007974, 6.160031, 6.162663], [2.053759, 4.12481, 6.162663], [2.053759, 6.160031, 4.127442], [-0.005657, 4.108075, 8.214618], [-0.010792, 6.160031, 10.255312], [2.053759, 4.145953, 10.237435], [2.053759, 6.160031, 8.197884], [-0.028669, 8.174109, 0.005463], [0.011205, 10.274677, 2.048017], [2.053759, 8.174109, 2.08789], [2.053759, 10.08075, 0.005463], [-0.005657, 8.211986, 4.110707], [-0.010792, 10.25268, 6.162663], [2.053759, 8.195252, 6.162663], [2.053759, 10.234803, 4.148585], [-0.005657, 8.211986, 8.214618], [0.011205, 10.274677, 10.277309], [2.053759, 8.174109, 10.237435], [2.053759, 10.234803, 8.176741], [4.29024, 0.002831, 0.005463], [4.096313, 2.045385, 2.048017], [6.196881, 0.002831, 2.08789], [6.196881, 2.085258, 0.005463], [4.136186, 0.002831, 4.148585], [4.11831, 2.067382, 6.162663], [6.175738, 0.002831, 6.162663], [6.159003, 2.062247, 4.110707], [4.136186, 0.002831, 8.176741], [4.096313, 2.045385, 10.277309], [6.196881, 0.002831, 10.237435], [6.159003, 2.062247, 8.214618], [4.136186, 4.145953, 0.005463], [4.11831, 6.160031, 2.070014], [6.159003, 4.108075, 2.064879], [6.175738, 6.160031, 0.005463], [4.113175, 4.108075, 4.110707], [4.115491, 6.160031, 6.162663], [6.162379, 4.111451, 6.162663], [6.162379, 6.160031, 4.114083], [4.113175, 4.108075, 8.214618], [4.11831, 6.160031, 10.255312], [6.159003, 4.108075, 10.260447], [6.162379, 6.160031, 8.211242], [4.136186, 8.174109, 0.005463], [4.096313, 10.274677, 2.048017], [6.159003, 8.211986, 2.064879], [6.196881, 10.234803, 0.005463], [4.113175, 8.211986, 4.110707], [4.11831, 10.25268, 6.162663], [6.162379, 8.20861, 6.162663], [6.159003, 10.257815, 4.110707], [4.113175, 8.211986, 8.214618], [4.096313, 10.274677, 10.277309], [6.159003, 8.211986, 10.260447], [6.159003, 10.257815, 8.214618], [8.210959, 0.002831, 0.005463], [8.210959, 2.067382, 2.070014], [10.225037, 0.002831, 2.08789], [10.225037, 2.085258, 0.005463], [8.210959, 0.002831, 4.127442], [8.210959, 2.064563, 6.162663], [10.24618, 0.002831, 6.162663], [10.262914, 2.062247, 4.110707], [8.210959, 0.002831, 8.197884], [8.210959, 2.067382, 10.255312], [10.225037, 0.002831, 10.237435], [10.262914, 2.062247, 8.214618], [8.210959, 4.12481, 0.005463], [8.210959, 6.160031, 2.067195], [10.262914, 4.108075, 2.064879], [10.24618, 6.160031, 0.005463], [8.210959, 4.111451, 4.114083], [8.210959, 6.160031, 6.162663], [10.259538, 4.111451, 6.162663], [10.259538, 6.160031, 4.114083], [8.210959, 4.111451, 8.211242], [8.210959, 6.160031, 10.25813], [10.262914, 4.108075, 10.260447], [10.259538, 6.160031, 8.211242], [8.210959, 8.195252, 0.005463], [8.210959, 10.25268, 2.070014], [10.262914, 8.211986, 2.064879], [10.225037, 10.234803, 0.005463], [8.210959, 8.20861, 4.114083], [8.210959, 10.255498, 6.162663], [10.259538, 8.20861, 6.162663], [10.262914, 10.257815, 4.110707], [8.210959, 8.20861, 8.211242], [8.210959, 10.25268, 10.255312], [10.262914, 8.211986, 10.260447], [10.262914, 10.257815, 8.214618], [2.053759, 0.002831, 0.005463]]}}, {"cell": "close-packed stack, pure, with no fault", "dft_version": "0.2.0", "k_mesh": [15, 15, 5], "energy_eV": -182494.56517566176, "stress_GPa": [[0.1023, 0.0, 0.0], [0.0, 0.1023, 0.0], [0.0, 0.0, -0.0302]], "total_site_moment_bohr_magnetons": 0.0, "start_made_by": "the ideal lattice", "start_angstrom": {"symbols": ["Ag", "Ag", "Ag", "Ag", "Ag", "Ag", "Ag", "Ag", "Ag", "Ag", "Ag", "Ag", "Ag", "Ag", "Ag", "Ag", "Ag", "Ag", "Ag", "Ag", "Ag", "Ag", "Ag", "Ag"], "cell": [[5.805347, -0.0, 0.0], [2.902673, 5.027578, 0.0], [0.0, 0.0, 14.220137]], "positions": [[0.0, 0.0, 0.0], [1.451337, 2.513789, 0.0], [2.902673, -0.0, 0.0], [4.35401, 2.513789, 0.0], [1.451337, 0.83793, 2.370023], [2.902673, 3.351718, 2.370023], [4.35401, 0.83793, 2.370023], [5.805347, 3.351718, 2.370023], [2.902673, 1.675859, 4.740046], [4.35401, 4.189648, 4.740046], [5.805347, 1.675859, 4.740046], [7.256683, 4.189648, 4.740046], [4.35401, 2.513789, 7.110069], [2.902673, 0.0, 7.110069], [1.451337, 2.513789, 7.110069], [-0.0, 0.0, 7.110069], [5.805347, 3.351718, 9.480091], [4.35401, 0.83793, 9.480091], [2.902673, 3.351718, 9.480091], [1.451337, 0.83793, 9.480091], [7.256683, 4.189648, 11.850114], [5.805347, 1.675859, 11.850114], [4.35401, 4.189648, 11.850114], [2.902673, 1.675859, 11.850114]]}, "relaxed_by_dft_angstrom": {"symbols": ["Ag", "Ag", "Ag", "Ag", "Ag", "Ag", "Ag", "Ag", "Ag", "Ag", "Ag", "Ag", "Ag", "Ag", "Ag", "Ag", "Ag", "Ag", "Ag", "Ag", "Ag", "Ag", "Ag", "Ag"], "cell": [[5.805347, 0.0, 0.0], [2.902673, 5.027578, 0.0], [0.0, 0.0, 14.220137]], "positions": [[-0.0, -0.0, 0.0], [1.451336, 2.513789, 0.0], [2.902674, -0.0, 0.0], [4.35401, 2.513789, 0.0], [1.451337, 0.837929, 2.370023], [2.902673, 3.351718, 2.370023], [4.35401, 0.837929, 2.370023], [5.805347, 3.351718, 2.370023], [2.902673, 1.675859, 4.740046], [4.35401, 4.189648, 4.740046], [5.805347, 1.675859, 4.740046], [7.256683, 4.189648, 4.740046], [4.35401, 2.513789, 7.110069], [2.902674, -0.0, 7.110069], [1.451336, 2.513789, 7.110069], [-0.0, -0.0, 7.110069], [5.805347, 3.351718, 9.480091], [4.35401, 0.837929, 9.480091], [2.902673, 3.351718, 9.480091], [1.451337, 0.837929, 9.480091], [7.256683, 4.189648, 11.850114], [5.805347, 1.675859, 11.850114], [4.35401, 4.189648, 11.850114], [2.902673, 1.675859, 11.850114]]}}, {"cell": "close-packed stack, pure, with a fault", "dft_version": "0.2.0", "k_mesh": [15, 15, 5], "energy_eV": -182494.53199913597, "stress_GPa": [[0.1084, -0.0008, 0.0215], [-0.0008, 0.1075, -0.0124], [0.0215, -0.0124, -0.2204]], "total_site_moment_bohr_magnetons": 0.0, "start_made_by": "the ideal lattice", "start_angstrom": {"symbols": ["Ag", "Ag", "Ag", "Ag", "Ag", "Ag", "Ag", "Ag", "Ag", "Ag", "Ag", "Ag", "Ag", "Ag", "Ag", "Ag", "Ag", "Ag", "Ag", "Ag", "Ag", "Ag", "Ag", "Ag"], "cell": [[5.805347, -0.0, 0.0], [2.902673, 5.027578, 0.0], [-1.451337, 0.83793, 14.220137]], "positions": [[0.0, 0.0, 0.0], [1.451337, 2.513789, 0.0], [2.902673, -0.0, 0.0], [4.35401, 2.513789, 0.0], [1.451337, 0.83793, 2.370023], [2.902673, 3.351718, 2.370023], [4.35401, 0.83793, 2.370023], [5.805347, 3.351718, 2.370023], [2.902673, 1.675859, 4.740046], [4.35401, 4.189648, 4.740046], [5.805347, 1.675859, 4.740046], [7.256683, 4.189648, 4.740046], [4.35401, 2.513789, 7.110069], [5.805347, 5.027578, 7.110069], [1.451337, 2.513789, 7.110069], [2.902673, 5.027578, 7.110069], [5.805347, 3.351718, 9.480091], [4.35401, 0.83793, 9.480091], [2.902673, 3.351718, 9.480091], [1.451337, 0.83793, 9.480091], [1.451337, 4.189648, 11.850114], [0.0, 1.675859, 11.850114], [4.35401, 4.189648, 11.850114], [2.902673, 1.675859, 11.850114]]}, "relaxed_by_dft_angstrom": {"symbols": ["Ag", "Ag", "Ag", "Ag", "Ag", "Ag", "Ag", "Ag", "Ag", "Ag", "Ag", "Ag", "Ag", "Ag", "Ag", "Ag", "Ag", "Ag", "Ag", "Ag", "Ag", "Ag", "Ag", "Ag"], "cell": [[5.805347, 0.0, 0.0], [2.902673, 5.027578, 0.0], [-1.451337, 0.83793, 14.220137]], "positions": [[-0.00011, 6.3e-05, 0.003446], [1.451227, 2.513852, 0.003446], [2.902564, 6.3e-05, 0.003446], [4.3539, 2.513852, 0.003446], [1.451288, 0.837958, 2.375123], [2.902624, 3.351747, 2.375123], [4.353961, 0.837958, 2.375123], [5.805298, 3.351747, 2.375123], [2.902654, 1.67587, 4.741737], [4.353991, 4.189659, 4.741737], [5.805328, 1.67587, 4.741737], [7.256664, 4.189659, 4.741737], [4.354029, 2.513778, 7.108378], [5.805366, 5.027567, 7.108378], [1.451356, 2.513778, 7.108378], [2.902692, 5.027567, 7.108378], [5.805396, 3.35169, 9.474992], [4.354059, 0.837901, 9.474992], [2.902722, 3.35169, 9.474992], [1.451386, 0.837901, 9.474992], [1.451446, 4.189585, 11.846668], [0.00011, 1.675796, 11.846668], [4.35412, 4.189585, 11.846668], [2.902783, 1.675796, 11.846668]]}}, {"cell": "close-packed stack, one Be, with no fault", "k_mesh": [15, 15, 5], "energy_eV": -174982.9145006512, "stress_GPa": [[-0.1456, 0.0, -0.0], [0.0, -0.1456, 0.0], [-0.0, 0.0, 0.2252]], "total_site_moment_bohr_magnetons": 0.0, "start_made_by": "the ideal lattice", "start_angstrom": {"symbols": ["Be", "Ag", "Ag", "Ag", "Ag", "Ag", "Ag", "Ag", "Ag", "Ag", "Ag", "Ag", "Ag", "Ag", "Ag", "Ag", "Ag", "Ag", "Ag", "Ag", "Ag", "Ag", "Ag", "Ag"], "cell": [[5.771406, 0.0, -0.0], [2.885703, 4.998184, -0.0], [0.0, -0.0, 14.136999]], "positions": [[0.0, 0.0, 0.0], [1.442851, 2.499092, -0.0], [2.885703, 0.0, -0.0], [4.328554, 2.499092, -0.0], [1.442851, 0.833031, 2.356166], [2.885703, 3.332123, 2.356166], [4.328554, 0.833031, 2.356166], [5.771406, 3.332123, 2.356166], [2.885703, 1.666061, 4.712333], [4.328554, 4.165153, 4.712333], [5.771406, 1.666061, 4.712333], [7.214257, 4.165153, 4.712333], [4.328554, 2.499092, 7.068499], [2.885703, -0.0, 7.068499], [1.442851, 2.499092, 7.068499], [0.0, -0.0, 7.068499], [5.771406, 3.332123, 9.424666], [4.328554, 0.833031, 9.424666], [2.885703, 3.332123, 9.424666], [1.442851, 0.833031, 9.424666], [7.214257, 4.165153, 11.780832], [5.771406, 1.666061, 11.780832], [4.328554, 4.165153, 11.780832], [2.885703, 1.666061, 11.780832]]}, "relaxed_by_dft_angstrom": {"symbols": ["Be", "Ag", "Ag", "Ag", "Ag", "Ag", "Ag", "Ag", "Ag", "Ag", "Ag", "Ag", "Ag", "Ag", "Ag", "Ag", "Ag", "Ag", "Ag", "Ag", "Ag", "Ag", "Ag", "Ag"], "cell": [[5.771406, 0.0, 0.0], [2.885703, 4.998184, 0.0], [0.0, 0.0, 14.136999]], "positions": [[-0.0, 0.0, -0.0], [1.442851, 2.499092, -0.0], [2.885703, 0.0, -0.0], [4.328554, 2.499092, -0.0], [1.416104, 0.817588, 2.273458], [2.885703, 3.363008, 2.273458], [4.355302, 0.817588, 2.273458], [5.771406, 3.332123, 2.363554], [2.885703, 1.666061, 4.651707], [4.323891, 4.167846, 4.693849], [5.771406, 1.660676, 4.693849], [7.218921, 4.167846, 4.693849], [4.328554, 2.499092, 7.068499], [2.885703, 0.0, 7.068499], [1.442851, 2.499092, 7.068499], [-0.0, 0.0, 7.068499], [5.771406, 3.332123, 9.485291], [4.333218, 0.830338, 9.44315], [2.885703, 3.337508, 9.44315], [1.438188, 0.830338, 9.44315], [7.241005, 4.180596, 11.863541], [5.771406, 1.635176, 11.863541], [4.301807, 4.180596, 11.863541], [2.885703, 1.666061, 11.773445]]}}, {"cell": "close-packed stack, one Be in layer 1 from a fault", "k_mesh": [15, 15, 5], "energy_eV": -174982.8923735864, "stress_GPa": [[-0.1436, 0.0113, 0.0008], [0.0113, -0.1306, -0.0004], [0.0008, -0.0004, 0.1079]], "total_site_moment_bohr_magnetons": 0.0, "start_made_by": "the ideal lattice", "start_angstrom": {"symbols": ["Be", "Ag", "Ag", "Ag", "Ag", "Ag", "Ag", "Ag", "Ag", "Ag", "Ag", "Ag", "Ag", "Ag", "Ag", "Ag", "Ag", "Ag", "Ag", "Ag", "Ag", "Ag", "Ag", "Ag"], "cell": [[5.771406, 0.0, -0.0], [2.885703, 4.998184, -0.0], [-1.442851, 0.833031, 14.136999]], "positions": [[0.0, 0.0, 0.0], [1.442851, 2.499092, -0.0], [2.885703, 0.0, -0.0], [4.328554, 2.499092, -0.0], [1.442851, 0.833031, 2.356166], [2.885703, 3.332123, 2.356166], [4.328554, 0.833031, 2.356166], [5.771406, 3.332123, 2.356166], [2.885703, 1.666061, 4.712333], [4.328554, 4.165153, 4.712333], [5.771406, 1.666061, 4.712333], [7.214257, 4.165153, 4.712333], [4.328554, 2.499092, 7.068499], [5.771406, 4.998184, 7.068499], [1.442851, 2.499092, 7.068499], [2.885703, 4.998184, 7.068499], [5.771406, 3.332123, 9.424666], [4.328554, 0.833031, 9.424666], [2.885703, 3.332123, 9.424666], [1.442851, 0.833031, 9.424666], [1.442851, 4.165153, 11.780832], [0.0, 1.666061, 11.780832], [4.328554, 4.165153, 11.780832], [2.885703, 1.666061, 11.780832]]}, "relaxed_by_dft_angstrom": {"symbols": ["Be", "Ag", "Ag", "Ag", "Ag", "Ag", "Ag", "Ag", "Ag", "Ag", "Ag", "Ag", "Ag", "Ag", "Ag", "Ag", "Ag", "Ag", "Ag", "Ag", "Ag", "Ag", "Ag", "Ag"], "cell": [[5.771406, 0.0, 0.0], [2.885703, 4.998184, 0.0], [-1.442851, 0.833031, 14.136999]], "positions": [[-0.001102, 0.000636, 0.014533], [1.43207, 2.505316, 0.003089], [2.885204, -0.012164, 0.003401], [4.338839, 2.505606, 0.003401], [1.415349, 0.817329, 2.272128], [2.88555, 3.363791, 2.272128], [4.35589, 0.817248, 2.271757], [5.771289, 3.33219, 2.371652], [2.885831, 1.665987, 4.645676], [4.322242, 4.168798, 4.695645], [5.771029, 1.658839, 4.695246], [7.220324, 4.169091, 4.695246], [4.325812, 2.497834, 7.064424], [5.771124, 5.001188, 7.064424], [1.445849, 2.497361, 7.060263], [2.886131, 4.997937, 7.078263], [5.779222, 3.32761, 9.446594], [4.32763, 0.833564, 9.448887], [2.877849, 3.326408, 9.450924], [1.443873, 0.84269, 9.450924], [1.443298, 4.192697, 11.862704], [-0.02363, 1.651903, 11.862704], [4.329222, 4.164768, 11.770997], [2.910784, 1.651581, 11.864974]]}}, {"cell": "close-packed stack, one Be in layer 2 from a fault", "k_mesh": [15, 15, 5], "energy_eV": -174982.88096944863, "stress_GPa": [[-0.1431, 0.0109, 0.003], [0.0109, -0.1305, -0.0018], [0.003, -0.0018, 0.0464]], "total_site_moment_bohr_magnetons": 0.0, "start_made_by": "the ideal lattice", "start_angstrom": {"symbols": ["Ag", "Ag", "Ag", "Ag", "Be", "Ag", "Ag", "Ag", "Ag", "Ag", "Ag", "Ag", "Ag", "Ag", "Ag", "Ag", "Ag", "Ag", "Ag", "Ag", "Ag", "Ag", "Ag", "Ag"], "cell": [[5.771406, 0.0, -0.0], [2.885703, 4.998184, -0.0], [-1.442851, 0.833031, 14.136999]], "positions": [[0.0, 0.0, 0.0], [1.442851, 2.499092, -0.0], [2.885703, 0.0, -0.0], [4.328554, 2.499092, -0.0], [1.442851, 0.833031, 2.356166], [2.885703, 3.332123, 2.356166], [4.328554, 0.833031, 2.356166], [5.771406, 3.332123, 2.356166], [2.885703, 1.666061, 4.712333], [4.328554, 4.165153, 4.712333], [5.771406, 1.666061, 4.712333], [7.214257, 4.165153, 4.712333], [4.328554, 2.499092, 7.068499], [5.771406, 4.998184, 7.068499], [1.442851, 2.499092, 7.068499], [2.885703, 4.998184, 7.068499], [5.771406, 3.332123, 9.424666], [4.328554, 0.833031, 9.424666], [2.885703, 3.332123, 9.424666], [1.442851, 0.833031, 9.424666], [1.442851, 4.165153, 11.780832], [0.0, 1.666061, 11.780832], [4.328554, 4.165153, 11.780832], [2.885703, 1.666061, 11.780832]]}, "relaxed_by_dft_angstrom": {"symbols": ["Ag", "Ag", "Ag", "Ag", "Be", "Ag", "Ag", "Ag", "Ag", "Ag", "Ag", "Ag", "Ag", "Ag", "Ag", "Ag", "Ag", "Ag", "Ag", "Ag", "Ag", "Ag", "Ag", "Ag"], "cell": [[5.771406, 0.0, 0.0], [2.885703, 4.998184, 0.0], [-1.442851, 0.833031, 14.136999]], "positions": [[0.023616, 0.013664, 0.085093], [1.442826, 2.471807, 0.085093], [2.861683, 0.013867, 0.084313], [4.327968, 2.49943, -0.000664], [1.443602, 0.832597, 2.372059], [2.885002, 3.332527, 2.361002], [4.328117, 0.83256, 2.360733], [5.771594, 3.332736, 2.360733], [2.859157, 1.650763, 4.628837], [4.32853, 4.195791, 4.628837], [5.798278, 1.650546, 4.628676], [7.214474, 4.165028, 4.721856], [4.328549, 2.499095, 7.004263], [5.765658, 5.001502, 7.047103], [1.443398, 2.492483, 7.048813], [2.8917, 5.001015, 7.048813], [5.769054, 3.330834, 9.415478], [4.328494, 0.835712, 9.415478], [2.888016, 3.330787, 9.421092], [1.442924, 0.832989, 9.42819], [1.435906, 4.169163, 11.804623], [-0.000993, 1.666635, 11.804937], [4.335534, 4.168159, 11.807313], [2.88659, 1.658514, 11.807313]]}}, {"cell": "close-packed stack, one Be in layer 3 from a fault", "k_mesh": [15, 15, 5], "energy_eV": -174982.88626366598, "stress_GPa": [[-0.1477, 0.0101, 0.0013], [0.0101, -0.136, -0.0007], [0.0013, -0.0007, 0.0525]], "total_site_moment_bohr_magnetons": 0.0, "start_made_by": "the ideal lattice", "start_angstrom": {"symbols": ["Ag", "Ag", "Ag", "Ag", "Ag", "Ag", "Ag", "Ag", "Be", "Ag", "Ag", "Ag", "Ag", "Ag", "Ag", "Ag", "Ag", "Ag", "Ag", "Ag", "Ag", "Ag", "Ag", "Ag"], "cell": [[5.771406, 0.0, -0.0], [2.885703, 4.998184, -0.0], [-1.442851, 0.833031, 14.136999]], "positions": [[0.0, 0.0, 0.0], [1.442851, 2.499092, -0.0], [2.885703, 0.0, -0.0], [4.328554, 2.499092, -0.0], [1.442851, 0.833031, 2.356166], [2.885703, 3.332123, 2.356166], [4.328554, 0.833031, 2.356166], [5.771406, 3.332123, 2.356166], [2.885703, 1.666061, 4.712333], [4.328554, 4.165153, 4.712333], [5.771406, 1.666061, 4.712333], [7.214257, 4.165153, 4.712333], [4.328554, 2.499092, 7.068499], [5.771406, 4.998184, 7.068499], [1.442851, 2.499092, 7.068499], [2.885703, 4.998184, 7.068499], [5.771406, 3.332123, 9.424666], [4.328554, 0.833031, 9.424666], [2.885703, 3.332123, 9.424666], [1.442851, 0.833031, 9.424666], [1.442851, 4.165153, 11.780832], [0.0, 1.666061, 11.780832], [4.328554, 4.165153, 11.780832], [2.885703, 1.666061, 11.780832]]}, "relaxed_by_dft_angstrom": {"symbols": ["Ag", "Ag", "Ag", "Ag", "Ag", "Ag", "Ag", "Ag", "Be", "Ag", "Ag", "Ag", "Ag", "Ag", "Ag", "Ag", "Ag", "Ag", "Ag", "Ag", "Ag", "Ag", "Ag", "Ag"], "cell": [[5.771406, 0.0, 0.0], [2.885703, 4.998184, 0.0], [-1.442851, 0.833031, 14.136999]], "positions": [[-0.000102, 5.9e-05, 0.065649], [1.447458, 2.496432, 0.019987], [2.884538, 0.005635, 0.022059], [4.323091, 2.497282, 0.022059], [1.469452, 0.848578, 2.443575], [2.885538, 3.301312, 2.443575], [4.301291, 0.848771, 2.444507], [5.771469, 3.332086, 2.352295], [2.885165, 1.666372, 4.709276], [4.328738, 4.165047, 4.713666], [5.771806, 1.665959, 4.713727], [7.214546, 4.164858, 4.713727], [4.301818, 2.483467, 6.984204], [5.771569, 5.02915, 6.984204], [1.469745, 2.483565, 6.984419], [2.885887, 4.998077, 7.07537], [5.771707, 3.331949, 9.358197], [4.323068, 0.836198, 9.402752], [2.885395, 3.325421, 9.402433], [1.448501, 0.836648, 9.402433], [1.441433, 4.166587, 11.776305], [-0.001951, 1.666573, 11.776305], [4.33078, 4.163868, 11.770517], [2.888732, 1.664313, 11.788744]]}}], "run_times": ["r²SCAN equation of state in the DFT code (1 atoms): 14 s on 16 vCPUs (Intel Xeon).", "vibrations with the learned potential PET-OMat (108 atoms): 63 s on 16 vCPUs (Intel Xeon).", "search for sites, and vibrations, with the learned potential PET-OMat (108 atoms): 231 s on 16 vCPUs (AMD EPYC).", "r²SCAN relaxation, 5 runs (24 to 109 atoms): 33 to 150 s each on 16 vCPUs (AMD EPYC, Intel Xeon).", "r²SCAN relaxation, 4 runs (24 atoms): 87 to 501 s each on 60 vCPUs (AMD EPYC).", "search for states of lower symmetry with the learned potential PET-OMat (24 atoms): 29 s on 16 vCPUs (AMD EPYC)."]}